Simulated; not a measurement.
{"formula": "ZnGa3Al4", "space_group": "Imm2", "property": "electric field gradients and quadrupole couplings", "method": {"name": "r²SCAN", "program": "dft", "known_error": "In our tests on 74 crystals, 83 quadrupole couplings of various elements lay typically 10% from the measured ones, and within 25% four times in five, though small ones can be far off."}, "notes": ["The gradients are for atoms at rest. Vzz is the tensor's principal value of largest size. A coupling is the size of eQVzz/h, for the isotope's tabulated quadrupole moment Q (Stone, IAEA, INDC(NDS)-0833, 2021). A site's number counts its element's sites in the structure's order."], "caution": "Some of these results are doubtful; see the notes after them.", "structure": {"cell": {"a": 5.535, "b": 8.554, "c": 5.771}, "sites": [["Zn", "2a", 0, 0, 0], ["Ga", "2b", 0, 0.5, 0.4942], ["Ga", "4d", 0, 0.2044, 0.6692], ["Al", "4c", 0.2515, 0, 0.3937], ["Al", "4d", 0, 0.2811, 0.1681]], "relaxed_in": "r²SCAN", "starting_structure": "a calculated one from the Alexandria database"}, "values": {"sites": {"Zn": {"Vzz_1e21_V_per_m2": 2.73, "asymmetry": 0.85, "isotope": "67Zn", "quadrupole_coupling_size_MHz": 8.05, "highest_NQR_line_MHz": 2.18}, "Ga1": {"Vzz_1e21_V_per_m2": 4.51, "asymmetry": 0.46, "isotope": "69Ga", "quadrupole_coupling_size_MHz": 18.6, "highest_NQR_line_MHz": 9.64}, "Ga2": {"Vzz_1e21_V_per_m2": 3.03, "asymmetry": 0.67, "isotope": "69Ga", "quadrupole_coupling_size_MHz": 12.5, "highest_NQR_line_MHz": 6.72}, "Al1": {"Vzz_1e21_V_per_m2": 0.87, "asymmetry": 0.35, "Vzz_axis": "along b", "isotope": "27Al", "quadrupole_coupling_size_MHz": 3.1, "highest_NQR_line_MHz": 0.909}, "Al2": {"Vzz_1e21_V_per_m2": 0.59, "asymmetry": 0.8, "Vzz_axis": "at 86° to its shortest bond (to Zn)", "isotope": "27Al", "quadrupole_coupling_size_MHz": 2.11, "highest_NQR_line_MHz": 0.576}}}, "ground_state": {"method": "r²SCAN", "program": "dft", "energy_above_hull_meV_per_atom": 103, "magnetic_order": "none"}, "notes_on_the_results": {"notes": ["By Löwdin's projections, Al1's p orbital along the axis of Vzz holds 0.64 electrons, and the two across it 0.70 each on average; Al2's p orbital along the axis of Vzz holds 0.61 electrons, and the two across it 0.69 each on average. These counts move charge from anions to cations, so they compare only between sites with like neighbours, and to about 0.03 electron. In our tests an imbalance of under 0.2 electron followed the gradient poorly.", "At Zn, Ga1 and Ga2, a coarser mesh of k-points may change the gradient by up to a quarter, or by 0.04 × 10²¹ V/m² where it is small.", "Where the asymmetry is near 1, Vzz's sign and axis say little."]}, "run_times": {"this_property": ["r²SCAN single point with electric field gradients, 2 runs (8 atoms): 17 s (1,536 k-points) and 36 s (3,072 k-points) on 16 vCPUs (Intel Xeon).", "r²SCAN single point (8 atoms, 9×9×9 k-mesh): 24 s on 4 vCPUs (AMD EPYC).", "Together these used 16 vCPU-minutes."]}}